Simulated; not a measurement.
{"compound": "Co(SiF3)(CO)4", "formula": "C4CoF3O4Si", "g_per_mol": 256.1, "ligands_with_charges_guessed_from_their_bond_lengths": {"SiF3": "F[Si-](F)F, bound by 1 Si", "CO": "[C-]#[O+], bound by 1 C"}, "crystal": "The start is a measured structure (Emerson et al., 1970, Inorganic Chemistry 9 436; COD 4343768). As it's used here, it's in Cmce and is made of molecules, with 4 C4CoF3O4Si in a primitive cell.", "method": "Plane-wave PAW DFT in VASP 6.6.1, at 520 eV, without spin–orbit coupling. rev-vdW-DF2 relaxed the crystal, with its cell and in its starting symmetry unless a mode at Γ proved clearly unstable, and the free molecule. r²SCAN-D4, r²SCAN+rVV10 and, in all but the dearest crystals, PBE0-D4 are single points on those structures. The compound is taken to stay this crystal and to evaporate whole: melting, other crystal forms, the loss of a ligand and decomposition weren't calculated, so a value doesn't show that it can be sublimed. Each molecule is in a cube that keeps it over 9 Å from its images, with a dipole correction. The crystal's k-mesh is 3×3×1 for its energies, in a primitive cell of 6.9×6.9×18.2 Å. PBE0's exact exchange is cut off at 7 Å in both phases. No larger or smaller molecule was tried in the vapour. Every method shares rev-vdW-DF2's harmonic vibrations. The crystal has no thermal expansion or disorder, which overstates the entropy of sublimation and the pressure. The gas is ideal, with one conformer and any mirror image. Above its melting point the real pressure is the liquid's, which is lower. The vibrations come from finite differences, of 0.015 Å in the gas and 0.015 Å in the crystal, in a cell of 156 atoms at one k-point, with Phonopy and no dipole–dipole correction. Imaginary modes count as real, and none as under 8 cm⁻¹. By our own approximation, each group that can turn has a weak further spring, so that its entropy tends to a free rotor's and doesn't grow without limit.", "known_errors": ["In a check against measurements, rev-vdW-DF2 met our marks for enthalpies and temperatures, but missed our mark for changes between like compounds. They're mostly halides, carbonyls, cyclopentadienyls and β-diketonates, with no amide or alkoxide. Some vibrations, single points and gases' shapes were redone after its first scores.", "On 69 measured crystals the enthalpy's mean error was 13% in rev-vdW-DF2, 13% in r²SCAN-D4, 19% in r²SCAN+rVV10 and 11% in PBE0-D4, with biases of +8%, +3%, +17% and +3%. Part of that is the measurements', as two of one compound differ by 13% on average, in the 39 that have several. In rev-vdW-DF2 the change between 92 like pairs was off by 14 kJ/mol (81% of its mean size), with the right sign in 40 of the 53 changes of 10 kJ/mol or more.", "On 29, the kelvins at which a measured pressure is reached were off by 8%, 12%, 8% and 12%, in that order of methods, and the pressures by a mean 1.0, 1.6, 1.0 and 1.7 powers of ten. For the 16 metal-organics, hypothetical packings included, log10 of the calculated pressure over the measured one averaged +1.2, +1.9, +0.1 and +2.4, and 9 M(acac)3's entropies of sublimation were 12 to 20% too high, which r²SCAN+rVV10's high enthalpies offset.", "Hypothetical packings were off by 24% in 25 enthalpies and 15% in 6 temperatures, in rev-vdW-DF2. The worst temperature, ZrBr4's, was off by -44%.", "A second DFT program, our DFT code, repeated 44 early crystals' static energies on the same structures. It differed by a mean 1.5% in r²SCAN+rVV10, but was always lower in rev-vdW-DF2: by 4 to 7% for compounds with carbon, and by up to 18% for halides.", "In small crystals, 680 eV (six tested) or finer grids (five) moved the static energies by 0.6% at most. Another 3 Å on the least vacuum and the mesh's least repeat (eleven) moved them by up to 0.3%, or 2% in SbI3. A larger cell for the vibrations moved six crystals' entropies by up to 1.6%, and their lowest optical modes by up to 7%, but in 39 whose first cell had forces of over 0.04 eV/Å it moved the entropy by up to 6%, and in 17 of those a low mode by 10 to 58%. ", "For a random 30 early molecules of over 35 atoms, a longer search of the gas's shapes, from another seed, gained at most 0.6 kJ/mol (0.3% of the static energy). "], "spin": {"net_unpaired_electrons": "0", "about": "No other spin of the crystal's own molecule was calculated."}, "sublimation": [{"change": "Co(SiF3)(CO)4, crystal → Co(SiF3)(CO)4, gas", "static_energy_kJ_per_mol": {"rev-vdW-DF2": 64.3, "r²SCAN-D4": 67.0, "r²SCAN+rVV10": 73.9, "PBE0-D4": 70.8, "range": "9.6 kJ/mol, 14% of their mean size"}, "enthalpy_at_298_K_kJ_per_mol": {"rev-vdW-DF2": 59.6, "r²SCAN-D4": 62.3, "r²SCAN+rVV10": 69.1, "PBE0-D4": 66.0, "range": "9.5 kJ/mol, 15% of their mean size"}, "entropy_at_298_K_and_1_bar_J_per_mol_K": 192, "zero_point_change_kJ_per_mol": -2.5}], "vapour_pressure_over_the_crystal": {"°C": [-75, -25, 25], "log10_Pa": {"r²SCAN-D4": [-1.5, 1.9, 4.1], "r²SCAN+rVV10": [-3.3, 0.5, 2.9], "PBE0-D4": [-2.4, 1.1, 3.5]}, "K_at_which_it_is_133_Pa_(1_Torr)": {"rev-vdW-DF2": 241, "r²SCAN-D4": 252, "r²SCAN+rVV10": 280, "PBE0-D4": 267, "range": "39 K, 15% of their mean size"}}, "parts_of_the_first_static_energy_kJ_per_mol": {"parting_the_rigid_molecules_in_rev-vdW-DF2": 66.5, "their_relaxing_in_the_gas_in_rev-vdW-DF2": -2.1, "the_D4_term_of_r²SCAN-D4": 38.5, "the_D4_term_of_PBE0-D4": 68.5}, "in_rev-vdW-DF2": {"mean_bonds_Å": {"measured": {"Co–C": 1.79, "Co–Si": 2.227}, "relaxed_crystal": {"Co–C": 1.788, "Co–Si": 2.234}, "gas": {"Co–C": 1.787, "Co–Si": 2.25}}, "crystal": {"density_g_per_cm3": 2.067, "short_contacts_between_molecules_Å": {"F···C": 3.05, "F···F": 2.86, "Si···O": 3.63, "Co···F": 3.6}, "lowest_optical_modes_at_Γ_cm-1": "19i 18i 14i 12i 25 26 27 32 33 38 40 42", "space_group": "Cmce", "hall_symbol": "-C 2ac 2", "cell_Å_and_degrees": [8.075, 11.178, 18.231, 90.0, 90.0, 90.0], "fractional_sites": "Co 0.5000 0.6635 0.1315; Si 0.5000 0.4641 0.1405; F 0.5000 0.3961 0.0625; F 0.8422 0.9104 0.1832; O 0.5000 0.9262 0.1182; O 0.5000 0.6582 0.2927; O 0.6946 0.1331 0.0456; C 0.5000 0.8238 0.1240; C 0.5000 0.6590 0.2292; C 0.8130 0.1430 0.0806"}, "gas": {"Co(SiF3)(CO)4": {"search": "The learned potential OrbMol-v2 relaxed 32 shaken starts, with any groups turned, and no other isomer tried. DFT relaxed the shape that it has in the crystal's start, and the potential's lowest. They ended within 0.3 kJ/mol.", "ligand_atoms_at_bonding_distance": "Co has 4 C and 1 Si", "dipole_D": 2.62, "symmetry_within_0.3_Å": {"symmetry_number": 3}, "lowest_modes_cm-1": "37 49 49 87 87 89 89 101 181 181 232 303", "structure_Å": "Co -0.309 0.383 0.498; Si 0.684 -0.848 -1.103; F 1.582 -2.033 -0.503; F 1.658 0.021 -2.035; F -0.371 -1.544 -2.089; O -1.608 1.994 2.595; O -1.565 -2.163 1.261; O -1.416 1.896 -1.766; O 2.445 0.931 1.369; C -1.100 1.364 1.775; C -1.062 -1.171 0.948; C -0.972 1.290 -0.888; C 1.369 0.705 1.013"}}}, "run_times": ["r²SCAN single point on a molecule, to choose its spin, in VASP (13 atoms): 90 s on 16 vCPUs (AMD EPYC).", "rev-vdW-DF2 relaxation of a crystal and its cell in VASP (52 atoms): 1,197 s on 16 vCPUs (AMD EPYC).", "rev-vdW-DF2 force constants of a crystal by finite differences in VASP, 4 runs (156 atoms): 8,214 to 10,705 s each on 16 vCPUs (AMD EPYC, Intel Xeon).", "phonons and free energies from the force constants, in Phonopy, 2 runs (52 atoms): 2 to 3 s each on 4 vCPUs (AMD EPYC, Intel Xeon).", "single points on a crystal, up to r²SCAN+rVV10, in VASP (52 atoms): 528 s on 16 vCPUs (AMD EPYC).", "single points on a crystal, up to PBE0, in VASP (52 atoms): 5,736 s on 32 vCPUs (AMD EPYC).", "rev-vdW-DF2 single point on a molecule in its crystal's shape, in VASP (13 atoms): 86 s on 16 vCPUs (AMD EPYC).", "a search of a molecule's shapes, with the learned potential OrbMol-v2 (13 atoms): 25 s on 8 vCPUs (AMD EPYC).", "rev-vdW-DF2 relaxation of a molecule in VASP, 2 runs (13 atoms): 402 to 521 s each on 16 vCPUs (AMD EPYC).", "rev-vdW-DF2 force constants of a molecule by finite differences in VASP (13 atoms): 1,501 s on 16 vCPUs (AMD EPYC).", "single points on a molecule, up to r²SCAN+rVV10, in VASP (13 atoms): 202 s on 16 vCPUs (AMD EPYC).", "single points on a molecule, up to PBE0, in VASP (13 atoms): 116 s on 16 vCPUs (AMD EPYC)."]}